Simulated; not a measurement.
{"formula": "Ti4Nb2Mn", "space_group": "C2/m", "property": "relaxed structure and formation energy", "method": {"name": "r²SCAN", "program": "dft", "known_error": "On alloys and other crystals with few anions or none in our tests, it missed measured formation enthalpies by 0.05 eV per atom and volumes by 1.5% on average. Its competing phases and elements may have used any of our builds. Put on one zero, their energies agreed within 0.13 meV per atom in nine of ten, but about one magnetic run in fifty ended in another state."}, "notes": ["A learned potential took the relaxation's first steps, and DFT finished it. No distortion of lower symmetry was looked for, except any that an order of spins or orbitals brings, so the crystal may be unstable against one.", "The hull is built from a list of measured and predicted phases of these elements, in the same method. Most of those were relaxed by a learned potential and then loosely by DFT, which in a few left the potential's cell as it was.", "In our tests the cohesive energies of 22 transition metals missed by 0.4 eV per atom on average, and a compound carries its elements' errors in proportion.", "The states at the Fermi level are averaged over about 0.1 eV.", "A label such as Ti1 counts that element's sites, in the structure's order.", "The formation energy is relative to ω-Ti (lower in r²SCAN than its usual form), bcc Nb and antiferromagnetic δ-Mn (lower in r²SCAN than its usual form).", "Our list of phases has no other structure of this formula, so none was compared."], "caution": "Some of these results are doubtful; see the notes after them.", "values": {"formation_energy_eV_per_atom": 0.032, "energy_above_hull_meV_per_atom": 68, "cohesive_energy_eV_per_atom": 4.94, "band_gap_eV": 0.0, "states_at_fermi_level_per_eV_per_atom": 1.11, "unenhanced_sommerfeld_coefficient_mJ_per_K2_per_mol_of_atoms": 2.61, "density_g_per_cm3": 6.27, "volume_Å3_per_atom": 16.36, "magnetic_order": "antiferromagnetic", "kind_of_order_is_decided_in_this_method": true, "net_moment_μB_per_formula_unit": 0.0, "dimensions_of_bonding": 3, "is_polar": false, "nearest_neighbours_Å": {"Ti–Mn": 2.61, "Nb–Mn": 2.62, "Ti–Ti": 2.79}, "neighbours": {"Ti1": "8 Ti at 2.79 to 3.28 Å, 5 Nb (2 at 2.81, 2 at 2.84 and 1 at 3.51 Å) and 1 Mn at 3.36 Å", "Ti2": "2 Mn at 2.61 Å, 7 Ti at 2.86 to 3.28 Å and 4 Nb (2 at 2.88, 1 at 2.96 and 1 at 3.00 Å)", "Nb": "2 Mn at 2.62 Å, 9 Ti (8 at 2.81 to 3.00 and 1 at 3.51 Å) and 2 Nb at 3.07 Å", "Mn": "4 Ti at 2.61 Å, 4 Nb at 2.62 Å and 2 Mn at 3.07 Å"}, "lowest_mixture_of_other_formulas": [{"formula": "Ti", "share_of_atoms": 0.429}, {"formula": "TiMn", "space_group": "Pm-3m", "share_of_atoms": 0.286, "formation_energy_eV_per_atom": -0.124, "structure_is_by_analogy": true}, {"formula": "Nb", "share_of_atoms": 0.286}], "energy_above_that_mixture_meV_per_atom": 68}, "structure": {"cell": {"a": 10.273, "b": 3.074, "c": 7.341, "beta": 98.87}, "sites": [["Ti", "4i", 0.1369, 0, 0.4469], ["Ti", "4i", 0.3037, 0, 0.8654], ["Nb", "4i", 0.4302, 0, 0.2566], ["Mn", "2a", 0, 0, 0]], "relaxed_in": "r²SCAN", "before_relaxation": {"source": "a calculated one from the Alexandria database", "space_group": "C2/m", "cell": {"a": 10.293, "b": 3.089, "c": 7.334, "beta": 99.44}, "sites": [["Ti", "4i", 0.1369, 0, 0.4469], ["Ti", "4i", 0.3032, 0, 0.863], ["Nb", "4i", 0.4296, 0, 0.2588], ["Mn", "2a", 0, 0, 0]]}}, "notes_on_the_results": {"notes": ["DFT often gives a metal weak moments that the real one lacks, so this one's may not be real.", "In its magnetic order, a distortion strains the crystal by up to 0.5%, which is averaged out in the structure that is given."]}, "run_times": {"relaxation_and_ground_state": ["The learned potential PET-OMat, first guess at the structure, which DFT may not use (7 atoms): 15 s on 4 vCPUs (Intel Xeon).", "r²SCAN single point, 4 runs (7 atoms): from 15 s to 24 s (both of those: 480 k-points, light settings) on 4 vCPUs (Intel Xeon), summing to 81 s.", "r²SCAN single point, 14 runs: from 7 s (7 atoms, 960 k-points) to 2.2 min (28 atoms, 120 k-points, spin-polarised, light settings) on 16 vCPUs, summing to 8.4 min.", "r²SCAN relaxation, 6 runs (spin-polarised): from 33 s (14 atoms, 144 k-points, 11 steps) to 44 s (14 atoms, 144 k-points, 9 steps) on 16 vCPUs (AMD EPYC), summing to 3.9 min.", "r²SCAN single point, 2 runs (7 atoms, spin-polarised, light settings): 38 s (384 k-points) and 55 s (400 k-points) on 16 vCPUs (Intel Xeon).", "r²SCAN single point with band energies (14 atoms, 480 k-points, bands at 484 k-points, spin-polarised): 81 s on 16 vCPUs (AMD EPYC).", "Together these used 4.1 vCPU-hours."]}}